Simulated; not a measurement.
{"formula": "Ni3MnSe8", "space_group": "R-3m", "property": "orbital make-up of the electronic states", "method": {"name": "r²SCAN+rVV10, with Löwdin's projections of the states", "program": "our DFT code", "known_error": "In our tests on 61 crystals, our DFT code and VASP agreed within 0.05 eV on a centre and 1 point on a share nine times in ten, but another choice of orbitals often changes a share by 10 to 60% of itself, and typically moves a centre by 0.1 eV, or by 0.3 for an early metal's d and 0.7 for a metal's p."}, "notes": ["Our DFT code projects the states on free atoms' orbitals, made orthogonal by Löwdin's method, and our own script averages over energy, so counts and shares are approximate.", "A shell's centre is the mean energy of the middle 80% of its filled states, over all its element's atoms, and its marks are the means around their 10% and 90% points. Its count includes its share of the bonds, so a formally empty shell has one too.", "Energies are from the Fermi level, and states are counted down to −12 eV, or −17 for Se 4p. A shell may have gaps between its marks, so its centre is a mean and needn't be a level. Weight in a distant band can pull a mark far out, and the centre too.", "Densities of states are of both spins, and are converged to about 5%, except beside narrow peaks and in dips. Those at the Fermi level are averaged over about 0.1 eV, so beside a steep edge they take in its tail.", "The rest of the states lies in shells that aren't named, such as most elements' outer s, or in no orbital, as between the atoms. Most metals' empty p shells aren't projected on, so their neighbours' counts and shares take in part of that weight.", "These states are calculated without spin–orbit coupling, which would split Se 4p.", "The remaining notes are on the crystal's structure and ground state.", "Without a U, r²SCAN+rVV10 can turn an insulating sulfide or selenide with moments into a metal, as r²SCAN did GaV₄S₈ in our tests, though most such metals had no gap in HSE06 either.", "r²SCAN+rVV10 can give a metal moments that are too large, or that the real one lacks, and can choose the wrong order."], "caution": "The crystal's structure or ground state is in some doubt; see the notes after the results.", "values": {"filled_shells": {"Ni 3d": {"electrons_per_atom": 8.6, "centre_eV": -2.94, "lower_mark_eV": -4.5, "upper_mark_eV": -1.7}, "Mn 3d": {"electrons_per_atom": 5.3, "centre_eV": -3.53, "lower_mark_eV": -5.1, "upper_mark_eV": -1.9}, "Se 4p": {"electrons_per_atom": 4.4, "centre_eV": -3.49, "lower_mark_eV": -5.7, "upper_mark_eV": -1.0}}, "states_at_the_fermi_level_per_eV_per_atom": 0.35, "mean_states_per_eV_per_atom_in_ranges_from_the_fermi_level": {"−1.5 to 0 eV": 0.44, "−0.3 to 0 eV": 0.31, "0 to 0.3 eV": 0.49, "0 to 1.5 eV": 0.75}, "shares_at_the_fermi_level_percent": {"Se 4p": 65, "Ni 3d": 27, "Mn 3d": 3, "the rest": 4}, "states_at_the_fermi_level_per_eV_per_atom_of_its_element": {"Ni 3d": 0.39, "Mn 3d": 0.15, "Se 4p": 0.35}}, "structure": {"cell": {"a": 7.005, "c": 16.747}, "sites": [["Ni", "9d", 0.5, 0, 0.5], ["Mn", "3b", 0, 0, 0.5], ["Se", "6c", 0, 0, 0.241], ["Se", "18h", 0.163, 0.837, 0.0886]], "relaxed_in": "r²SCAN+rVV10", "starting_structure": "a calculated one from the Alexandria database"}, "ground_state": {"method": "r²SCAN+rVV10", "program": "our DFT code", "energy_above_hull_meV_per_atom": 42, "magnetic_order": "antiferromagnetic"}, "notes_on_the_results": {"notes": ["Within 1.5 eV of the Fermi level the density of states, per eV and atom and averaged over about 0.1 eV, is highest (0.99) at +1.00 eV. Within 1.5 eV of the Fermi level it is lowest (0.29) at −0.35 eV.", "The remaining notes are on the crystal's structure and ground state.", "In its magnetic order, a distortion strains the crystal by up to 0.5% and shifts atoms by up to 0.01 Å, which is averaged out in the structure that is given."]}, "run_times": {"this_property": ["Our DFT code, r²SCAN+rVV10 single point with density of states (24 atoms, 100 k-points, 700-point k-mesh for the density of states, spin-polarised): 4.5 min on 16 vCPUs (Intel Xeon)."]}}